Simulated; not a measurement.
{"formula": "Fe2TiSi", "space_group": "Fm-3m", "property": "phonon spectrum", "method": {"name": "harmonic phonons by finite displacements in r²SCAN", "program": "The DFT code for the forces and phonopy 4.13 for the interpolation, with our own scripts for the force constants and sums", "known_error": "In our tests of r²SCAN on insulators without moments, the highest optical frequency at Γ, without any longitudinal shift, was typically 1.3% from the measured one (91 crystals) and the entropy at 298 K 1.2% (62), with nine in ten within about 6 and 4%, but one soft polar mode was 30% too low."}, "notes": ["The force constants are from frozen waves at 8 distinct wavevectors, on a superlattice that is at least 15 Å across.", "The LO–TO splitting is from Born charges and ε∞ found by perturbation theory with r²SCAN.", "The optical frequencies at Γ are without the shift of the longitudinal modes.", "The sums over the modes are given whether or not the crystal survives to each temperature, and leave out anharmonicity and thermal expansion.", "An instability between the calculated wavevectors could be missed, as could a weak one to a uniform strain.", "The Debye temperature is that of a Debye spectrum with the same mean frequency, and can lie far from the usual one, which rests on the sound waves.", "The dispersion's lines are in the reciprocal axes of the conventional cell, and run from Γ up to the wave that doubles the primitive cell. A point with * is interpolated, which is least sure for the lowest branches, and can make a real mode imaginary. At ζ = 0 the longitudinal modes have their shift for that direction.", "The remaining notes are on the crystal's structure and ground state.", "In an intermetallic compound, boride, carbide or silicide of a transition metal, the gap in r²SCAN can be too wide as well as too narrow."], "structure": {"cell": {"a": 5.644}, "sites": [["Fe", "8c", 0.25, 0.25, 0.25], ["Ti", "4a", 0, 0, 0], ["Si", "4b", 0.5, 0.5, 0.5]], "relaxed_in": "r²SCAN", "starting_structure": "a calculated one from the Materials Cloud three-dimensional crystals database, as copied in the data set Massive Atomic Diversity"}, "values": {"has_imaginary_modes": false, "highest_frequency_cm-1": 470, "optical_frequencies_at_gamma_cm-1": [314, 314, 314, 329, 329, 329, 354, 354, 354], "highest_longitudinal_frequency_at_gamma_cm-1": 444, "frequencies_at_zone_boundary_cm-1": {"L": [207, 207, 250, 250, 285, 316, 327, 327, 345, 353, 353, 382], "X": [234, 234, 246, 246, 247, 265, 286, 286, 327, 383, 383, 466]}, "dispersion_cm-1": {"(ζ, 0, 0)": {"ζ = 0": [0, 0, 0, 314, 314, 329, 329, 329, 347, 354, 354, 444], "ζ = 1/4*": [71, 71, 121, 306, 306, 321, 321, 323, 336, 360, 360, 451], "ζ = 1/2": [138, 138, 222, 289, 289, 305, 306, 309, 309, 372, 372, 466], "ζ = 3/4*": [196, 196, 262, 269, 269, 279, 296, 296, 300, 380, 380, 470], "ζ = 1": [234, 234, 246, 246, 247, 265, 286, 286, 327, 383, 383, 466]}, "(ζ, ζ, 0)": {"ζ = 0": [0, 0, 0, 314, 314, 329, 329, 329, 347, 354, 354, 444], "ζ = 1/4*": [100, 103, 164, 300, 303, 315, 317, 321, 351, 351, 363, 437], "ζ = 1/2": [184, 186, 265, 278, 282, 285, 298, 311, 345, 356, 388, 407], "ζ = 3/4*": [234, 239, 249, 251, 253, 272, 290, 299, 332, 375, 387, 436], "ζ = 1": [234, 234, 246, 246, 247, 265, 286, 286, 327, 383, 383, 466]}, "(ζ, ζ, ζ)": {"ζ = 0": [0, 0, 0, 314, 314, 329, 329, 329, 347, 354, 354, 444], "ζ = 1/8*": [64, 64, 104, 313, 313, 317, 324, 324, 353, 354, 354, 439], "ζ = 1/4": [123, 123, 195, 300, 300, 303, 321, 321, 355, 355, 355, 423], "ζ = 3/8*": [175, 175, 263, 273, 273, 300, 324, 324, 353, 354, 354, 397], "ζ = 1/2": [207, 207, 250, 250, 285, 316, 327, 327, 345, 353, 353, 382]}}, "density_of_states": {"bin_width_cm-1": 25, "percent_of_modes": [0, 0, 0, 0, 1, 1, 2, 4, 6, 7, 14, 18, 16, 6, 10, 7, 4, 3, 1]}, "mean_frequency_cm-1": 298, "mean_frequency_by_element_cm-1": {"Fe": 273, "Ti": 301, "Si": 344}, "debye_temperature_of_the_mean_frequency_K": 571, "widest_gap_cm-1": 0, "zero_point_energy_meV_per_atom": 55.4, "vibrational_free_energy_meV_per_atom": {"50 K": 55, "100 K": 55, "200 K": 48, "298 K": 32, "600 K": -54, "1000 K": -226}, "vibrational_entropy_J_per_K_mol_atoms": {"50 K": 0.3, "100 K": 2.7, "200 K": 11.3, "298 K": 18.9, "600 K": 34.8, "1000 K": 47.2}, "isochoric_heat_capacity_J_per_K_mol_atoms": {"50 K": 1.0, "100 K": 7.2, "200 K": 17.2, "298 K": 20.9, "600 K": 23.9, "1000 K": 24.5}, "isochoric_specific_heat_at_298_K_J_per_g_K": 0.446, "mean_on_site_force_constant_N_per_m": {"Fe": 257, "Ti": 272, "Si": 203}, "rms_displacement_along_one_axis_at_298_K_Å": {"Fe": 0.05, "Ti": 0.051, "Si": 0.057}, "rms_displacement_along_one_axis_at_0_K_Å": {"Fe": 0.034, "Ti": 0.036, "Si": 0.043}}, "ground_state": {"method": "r²SCAN", "program": "dft", "energy_above_hull_meV_per_atom": 0, "magnetic_order": "none"}, "notes_on_the_results": {"notes": ["The zone's boundary is listed only where a wave doubles the cell. The softest mode there has 62% of its kinetic energy on Fe and 38% on Ti, and moves the atoms mostly across the wavevector. Ti moves furthest.", "The spectrum has no gap wider than 6 cm⁻¹."]}, "run_times": {"this_property": ["r²SCAN single point, 3 runs (4 atoms, 12×12×12 k-mesh): 6 to 46 s each on 4 vCPUs (AMD EPYC), summing to 88 s.", "r²SCAN single point, 16 runs: from 21 s (8 atoms, 864 k-points) to 63 s (16 atoms, 432 k-points) on 16 vCPUs (AMD EPYC), summing to 12 min.", "r²SCAN DFPT permittivity and Born charges with their ground state (4 atoms, 8×8×8 k-mesh, further k-points of its own for the field's response): 12 s on 4 vCPUs (AMD EPYC).", "phonopy, phonon spectrum and thermal properties from given force constants (4 atoms): 2 s on 4 vCPUs (AMD EPYC).", "phonopy, phonon density of states from given force constants (4 atoms): 2 s on 4 vCPUs (AMD EPYC).", "phonopy, phonon dispersion from given force constants (4 atoms): 2 s on 4 vCPUs (AMD EPYC).", "Together these used 3.4 vCPU-hours."]}}